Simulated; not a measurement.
{"fragment": "CH2CHCH(CH2)O", "formula": "C4H6O", "face": "Mo(110)", "about": "Part of a network of reactions for the thermal atomic layer deposition of Mo on itself. The slab was cut from the crystal at rev-vdW-DF2's lattice (a = 3.149 Å), and is 6.7 Å thick, with its lowest 50% of atoms held. In rev-vdW-DF2's tests of this slab with Cl, CO and an adatom, a finer k-mesh than the energies' moved an energy of adsorption by up to 0.03 eV (1.5%), a wider cell (where the site was the same) by 0.02 eV (0.8%), and more held layers by 0.02 eV (0.9%), where the percentages are of those energies' mean size. ", "method": "Plane-wave PAW DFT. rev-vdW-DF2 made the structures and vibrations, from starts that learned potentials proposed, and r²SCAN+rVV10, optB88-vdW and RPBE are single points on those structures. optB88-vdW is close kin to rev-vdW-DF2, so their agreement shows little, and RPBE has no dispersion, so it binds large fragments too weakly. A star marks what is adsorbed. Each fragment is alone in its cell on a clean face, where a film that grows is crowded and rough. Energies are electronic, with no zero-point energy unless they say so. The slab is Mo64, with its lowest 32 atoms held, in a cell of 1.12 nm² by 22.5 Å, with a dipole correction. Its k-mesh is 2×2 shifted for structures and 3×3 for energies, which are extrapolated from a Gaussian smearing of 0.2 eV. Each energy had a search for lower electronic states. rev-vdW-DF2's also tested for a magnet, and the other methods have spin only where it found one. Free molecules and solids were relaxed in rev-vdW-DF2 too, in cells and meshes of their own, and each method has one cutoff for them and the slab. Atoms count as bonded within 1.22 times the sum of their covalent radii plus 0.1 Å, and hollows of different stacking aren't told apart. Wavenumbers are with the slab held still, so by the reduced mass the stretch of a bond to one of its atoms is too low, by up to about half where that atom is much the lighter.", "search": "The learned potential PET-MAD relaxed 112 starts, which were made by docking it at random sites. It then tried 96 changes to the lowest. Another learned potential relaxed 144 more starts. DFT relaxed 5 of the proposed structures.", "known_errors": ["Against 9 binding energies of H, O and small molecules on Ru, Rh and Ir, derived from measurements, the mean absolute error was 0.33 eV (29% of the mean size) in rev-vdW-DF2, 0.49 (43%) in r²SCAN+rVV10, 0.33 (29%) in optB88-vdW and 0.29 (25%) in RPBE. In rev-vdW-DF2, all of them were too strong. RPBE's error is mostly that of NH₃ and two alkanes, which it binds too weakly or not at all. In rev-vdW-DF2, 7 differences between them of over 0.2 eV (0.61 on average) were 25% off, and 100% had the right sign. So rev-vdW-DF2 missed our pass mark (0.2 eV and 25%, with differences under 50% off and 85% right in sign). Trends between faces are barely tested. No measured case had a halogen, a precursor or a large ligand, or was on Mo or a compound.", "A random 75 early fragments were searched again, about three times as hard and from another seed. In rev-vdW-DF2 that found a state over 0.1 eV lower (3% of a mean formation energy) in 6 of them, by at most 0.8 eV. The larger ones among them had had about 50 to 65 starts on PET-MAD, where later ones have 112."], "first_starts_that_became_something_else_on_PET-MAD": {"CH2CHC(CH2)O* + H*": 26, "CH2CHCHCH2* + O*": 6, "cyclo[CH(CH2)CH(O)CH2]*": 3, "cyclo[CH(CHCH2)CH2O]*": 2, "others": 2}, "formation_energy_eV": {"reaction": "4 CH4(g) + H2O(g) → CH2CHCH(CH2)O* + 6 H2(g)", "rev-vdW-DF2": 1.95, "r²SCAN+rVV10": 2.14, "optB88-vdW": 1.99, "RPBE": 4.1, "range": "2.15 eV, 84% of their mean size (0.19 eV without RPBE)", "signs": "agree"}, "in_rev-vdW-DF2": {"bonded": "C to 2 Mo (×2); C to 1 Mo (×2); O to 3 Mo", "bonds_to_the_slab_Å": {"C1–Mo(s)": [2.3, 2.4], "C4–Mo(s)": [2.2], "C6–Mo(s)": [2.68], "C8–Mo(s)": [2.32, 2.42], "O11–Mo(s)": [2.15, 2.19, 2.26]}, "own_bonds_Å": {"C1–C4": 1.47, "C4–C6": 1.51, "C6–C8": 1.52, "C6–O11": 1.53}, "bader_charge_e": -1.61, "bader_charges_e": {"C1": -0.35, "C4": -0.27, "C6": 0.36, "C8": -0.39, "O11": -1.07}, "work_function_eV": {"clean": 4.84, "with_it": 4.18}, "d_band_centre_of_the_bonded_atoms_when_clean_eV": -0.21, "largest_move_of_a_slab_atom_Å": 0.21, "wavenumbers_cm-1": "118 191 217 315 338 356 376 405 440 512 552 600 657 693 781 847 975 988 996 1037 1061 1107 1194 1222 1260 1338 1352 2719 2722 2882 2895 2969 2972", "poses_and_their_eV_above_it_on_the_structures_mesh": [["C to 2 Mo (×2); C to 1 Mo (×2); O to 3 Mo", 0.0], ["C to 2 Mo (×3); C to 1 Mo; O to 2 Mo", 0.01], ["C to 3 Mo; C to 1 Mo; C to 2 Mo; O to 2 Mo", 0.1]], "structure_Å": "C1 0.00 0.00 1.95; H2 0.16 -0.95 2.47; H3 -1.02 0.40 2.18; C4 1.06 1.02 2.05; H5 0.79 2.03 2.43; C6 2.43 0.51 2.42; H7 2.50 0.07 3.43; C8 3.54 1.48 2.06; H9 4.46 1.34 2.66; H10 3.22 2.54 2.26; O11 2.66 -0.65 1.45; Mo(s) -1.40 0.22 0.01; Mo(s) 1.27 0.18 0.03; Mo(s) 4.17 0.28 0.18; Mo(s) 3.20 2.76 0.03; Mo(s) 2.37 -2.41 0.06"}, "run_times": ["a search for a fragment's poses with the learned potential PET-MAD (75 atoms): 581 s on 16 vCPUs (AMD EPYC).", "relaxations with a learned potential, and not DFT (75 atoms): 18 s on one shared H100.", "rev-vdW-DF2 relaxation of a slab, 6 runs (64 to 75 atoms): 29 to 387 s each on 16 vCPUs (AMD EPYC, Intel Xeon).", "rev-vdW-DF2 single point on a slab, with a search for lower electronic states, 4 runs (64 to 75 atoms): 19 to 549 s each on 16 vCPUs (AMD EPYC, Intel Xeon).", "r²SCAN+rVV10 single point on a slab, with a search for lower electronic states, 2 runs (64 to 75 atoms): 123 to 138 s each on 16 vCPUs (AMD EPYC).", "optB88-vdW single point on a slab, with a search for lower electronic states, 2 runs (64 to 75 atoms): 37 to 136 s each on 16 vCPUs (AMD EPYC, Intel Xeon).", "RPBE single point on a slab, with a search for lower electronic states, 2 runs (64 to 75 atoms): 32 to 41 s each on 16 vCPUs (AMD EPYC).", "rev-vdW-DF2 force constants of an adsorbate by finite differences in the DFT code, 2 runs (75 atoms): 684 to 944 s each on 16 vCPUs (Intel Xeon)."]}